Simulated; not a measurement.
{"formula": "Ir3Ga2B", "space_group": "Pmm2", "property": "Mössbauer parameters", "of": {"nucleus": "193Ir"}, "method": {"name": "r²SCAN", "program": "dft", "known_error": "These runs use's own PAW data, which differ from the ground state's."}, "notes": ["Spin–orbit coupling is left out, which can move the gradients at and beside Ir. In our tests it moved some heavy elements' by next to nothing, and Bi's in Bi₂Se₃ by over half.", "Where the asymmetry is near 1, the signs and Vzz's axis say little."], "structure": {"cell": {"a": 2.831, "b": 2.914, "c": 9.604}, "sites": [["Ir", "1a", 0, 0, 0], ["Ir", "1a", 0, 0, 0.3372], ["Ir", "1b", 0, 0.5, 0.6012], ["Ga", "1d", 0.5, 0.5, 0.1721], ["Ga", "1d", 0.5, 0.5, 0.8278], ["B", "1c", 0.5, 0, 0.5096]], "relaxed_in": "r²SCAN", "starting_structure": "a guess, made by putting other elements into another crystal's structure, and relaxing or resizing it with learned potentials"}, "values": {"sites": {"Ir1": {"isomer_shift_mm_per_s": -0.78, "quadrupole_splitting_mm_per_s": 2.57, "Vzz_1e21_V_per_m2": 15.3, "asymmetry": 0.75, "Vzz_axis": "along c"}, "Ir2": {"isomer_shift_mm_per_s": -0.71, "quadrupole_splitting_mm_per_s": -2.33, "Vzz_1e21_V_per_m2": -14.3, "asymmetry": 0.59, "Vzz_axis": "along a"}, "Ir3": {"isomer_shift_mm_per_s": -0.41, "quadrupole_splitting_mm_per_s": 1.93, "Vzz_1e21_V_per_m2": 10.8, "asymmetry": 0.99}}, "mean_isomer_shift_mm_per_s": -0.63}, "ground_state": {"method": "r²SCAN", "program": "dft", "energy_above_hull_meV_per_atom": 18, "magnetic_order": "none"}, "notes_on_the_results": {"notes": ["The parameters are for atoms at rest. Velocities are for the γ ray of 73 keV. The splitting has the sign of eQVzz, for the ground level's tabulated quadrupole moment Q of +751 mb (Stone, IAEA, INDC(NDS)-0833, 2021). A site's number counts its element's sites in the structure's order.", "At Ir3 the asymmetry is so near 1 that the quadrupole splitting and Vzz have no sign.", "By Löwdin's projections in the DFT code, Ir1's d orbitals hold 8.15 electrons, and dxy + dx²−y² − (dxz + dyz)/2 − dz² is −0.09, with z along the axis of Vzz; Ir2's d orbitals hold 8.01 electrons, and dxy + dx²−y² − (dxz + dyz)/2 − dz² is +0.14, with z along the axis of Vzz; Ir3's d orbitals hold 7.86 electrons, and dxy + dx²−y² − (dxz + dyz)/2 − dz² is +0.18, with z along the axis of Vzz. These counts move charge from anions to cations, so they compare only between sites with like neighbours, and to about 0.03 electron. A positive imbalance makes Vzz more positive, but uneven p orbitals, which aren't counted, often outweigh it.", "The isomer shift is against Ir metal, from the density at the nucleus by a straight line that is fitted to the measured shifts of 7 sites. So few sites make the known error itself unsure, and five of them are complex ions, which we calculated in salts of our own choice."]}, "run_times": {"this_property": ["r²SCAN single point with electric field gradients (6 atoms, 4,800 k-points): 86 s on 4 vCPUs (Intel Xeon).", "r²SCAN single point with electric field gradients on a coarser k-mesh as a check (6 atoms, 2,380 k-points): 43 s on 4 vCPUs (Intel Xeon).", "r²SCAN single point (6 atoms, 1,144 k-points): 35 s on 4 vCPUs (AMD EPYC).", "Together these used 11 vCPU-minutes."]}}